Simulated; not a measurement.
{"formula": "La2AlCrO6", "space_group": "C2/m", "property": "refractive index and optical absorption", "method": {"name": "r²SCAN+U by independent particles, moved to HSE06's gap, without excitons, local fields, phonons or spin–orbit coupling", "program": "dft", "known_error": "We have no test on magnets, and in our tests on 54 other crystals with direct gaps over 1.2 eV, it missed the refractive index measured below the gap by 3% on average."}, "notes": ["In a magnet one shift for all transitions is crude, and those within an ion's own shell, which colour many such crystals, are missing. Its magnetic order, with its orbitals, has less symmetry than the given structure, and so adds to any difference between polarisations. Domains, or warmth, would average that part out. r²SCAN+U misplaces the f levels of La, so the transitions from or to them are unreliable.", "The onsets share the error of HSE06's gap. In our tests on 44 magnetic insulators of 3d metals, HSE06 missed the measured gap, mostly an edge of absorption, by 0.7 eV on average, and was usually too wide.", "The remaining notes are on the crystal's structure and ground state.", "In our tests on oxides, the gap in r²SCAN with a U missed measured ones by 0.5 eV on average, and was about as often too wide as too narrow.", "r²SCAN+U can choose the wrong magnetic order, or give one to a crystal that really has none."], "caution": "The crystal's structure or ground state is in some doubt; see the notes after the results.", "structure": {"cell": {"a": 9.405, "b": 5.421, "c": 5.466, "beta": 125.47}, "sites": [["La", "4i", 0.2501, 0, 0.7532], ["Al", "2a", 0, 0, 0], ["Cr", "2d", 0, 0.5, 0.5], ["O", "4i", 0.2449, 0, 0.304], ["O", "8j", 0.0312, 0.2455, 0.7866]], "relaxed_in": "r²SCAN+U (U = 1 eV on Cr)", "starting_structure": "a calculated one from the Alexandria database"}, "values": {"refractive_index_at_long_wavelengths": 2.09, "electronic_permittivity": 4.37, "refractive_index_at_589_nm": 2.13, "refractive_index_at_589_nm_by_polarisation": {"nearly perpendicular to the bc plane": 2.12, "at 9° from b": 2.12, "at 4° from c": 2.15}, "birefringence_at_long_wavelengths": 0.029, "birefringence_at_589_nm": 0.031, "abbe_number": 41, "onset_of_direct_absorption_at_1_per_μm_eV": 5.07, "onset_above_band_gap_eV": 0.59, "onset_of_direct_absorption_at_10_per_μm_eV": 5.49, "direct_absorption_at_589_nm_per_μm": 0, "efficiency_of_an_ideal_solar_cell_0.5_μm_thick_by_direct_absorption_percent": 0.0}, "ground_state": {"method": "r²SCAN+U", "program": "dft", "energy_above_hull_meV_per_atom": 5, "magnetic_order": "antiferromagnetic"}, "notes_on_the_results": {"notes": ["Every transition is moved up by 1.29 eV, which makes the least direct gap 4.77 eV, as in HSE06. The band gap in HSE06 is 4.48 eV, and without phonons nothing is absorbed between the two.", "The transition across r²SCAN+U's least direct gap is forbidden or nearly so: its Kane energy 2|p|²/m is under 0.01 eV. The first transition at that point whose mean Kane energy is 1 eV or more lies 2.02 eV higher.", "Direct absorption that is under 1 per μm, but can still matter in a thick piece, begins at the least direct gap of 4.77 eV.", "Some polarisation reaches 1 per μm at 4.98 eV, and at 5.17 eV all of them do, a spread of 0.18 eV. The first polarisation lies at 53° from b and the last at 38° from c, 89° apart.", "Up to 12 eV, the mean ε₂, smoothed by 0.1 eV, has peaks of 1.0 at 5.6 eV, 5.9 at 7.4 eV and 7.4 at 9.9 eV.", "The remaining notes are on the crystal's structure and ground state.", "The crystal's relaxation began in space group P2_1/c with 20 atoms in the primitive cell, and ended within 0.03 Å of the higher symmetry of space group C2/m.", "In its magnetic order, a distortion shifts atoms by up to 0.01 Å, which is averaged out in the structure that is given."]}, "run_times": {"this_property": ["HSE06 single point with band energies (20 atoms, 24 k-points, bands at 5 k-points, spin-polarised): 31 s on 16 vCPUs (AMD EPYC).", "r²SCAN+U single point with independent-particle optics (20 atoms, 192 k-points, 48-point k-mesh for the optics, 186 bands, k·p interpolation between the k-points, spin-polarised): 81 s on 16 vCPUs (AMD EPYC).", "r²SCAN+U single point with independent-particle optics (20 atoms, 192 k-points, 1 k-point for the optics, 88 empty bands, spin-polarised): 51 s on 16 vCPUs (AMD EPYC).", "Together these used 43 vCPU-minutes."]}}